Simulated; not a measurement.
{"formula": "RbNa2Sn2Br7", "space_group": "Imm2", "property": "orbital make-up of the electronic states", "method": {"name": "r²SCAN+rVV10, with Löwdin's projections of the states", "program": "our DFT code", "known_error": "In our tests on 61 crystals, our DFT code and VASP agreed within 0.05 eV on a centre and 1 point on a share nine times in ten, but another choice of orbitals often changes a share by 10 to 60% of itself, and typically moves a centre by 0.1 eV, or by 0.3 for an early metal's d and 0.7 for a metal's p."}, "notes": ["Our DFT code projects the states on free atoms' orbitals, made orthogonal by Löwdin's method, and our own script averages over energy, so counts and shares are approximate.", "A shell's centre is the mean energy of the middle 80% of its filled states, over all its element's atoms, and its marks are the means around their 10% and 90% points. Its count includes its share of the bonds, so a formally empty shell has one too.", "Energies are from the valence-band top, and states are counted down to −17 eV. A shell may have gaps between its marks, so its centre is a mean and needn't be a level. Weight in a distant band can pull a mark far out, and the centre too.", "The shares of the highest filled and the lowest empty state are means over any states that are degenerate with them. Those within 0.3 eV can differ, since a flatter band nearby can outweigh that state.", "The rest of the states lies in shells that aren't named, such as most elements' outer s, or in no orbital, as between the atoms. Most metals' empty p shells aren't projected on, so their neighbours' counts and shares take in part of that weight.", "These states are calculated without spin–orbit coupling, which would split Br 4p, Rb 4p and Sn 5p.", "The remaining notes are on the crystal's structure and ground state.", "The gap of a halide in r²SCAN+rVV10 is typically 25 to 35% too narrow, by our tests.", "With spin–orbit coupling a gap in r²SCAN+rVV10 is usually too narrow, so it needn't be nearer the real one than the gap without."], "caution": "The crystal's structure or ground state is in some doubt; see the notes after the results.", "structure": {"cell": {"a": 5.845, "b": 22.911, "c": 5.876}, "sites": [["Rb", "2a", 0, 0, 0], ["Na", "4d", 0, 0.2504, 0.476], ["Sn", "4d", 0, 0.3765, 0.9745], ["Br", "2b", 0, 0.5, 0.9401], ["Br", "4d", 0, 0.1181, 0.4718], ["Br", "4d", 0, 0.2453, 0.977], ["Br", "4d", 0, 0.3828, 0.4502]], "relaxed_in": "r²SCAN+rVV10", "starting_structure": "a calculated one from the Alexandria database"}, "values": {"filled_shells": {"Rb 4p": {"electrons_per_atom": 6.0, "centre_eV": -11.62, "lower_mark_eV": -11.7, "upper_mark_eV": -11.6}, "Sn 5s": {"electrons_per_atom": 1.9, "centre_eV": -5.95, "lower_mark_eV": -9.0, "upper_mark_eV": -1.1}, "Sn 5p": {"electrons_per_atom": 1.5, "centre_eV": null, "lower_mark_eV": null, "upper_mark_eV": -2.3}, "Br 4p": {"electrons_per_atom": 5.5, "centre_eV": -3.25, "lower_mark_eV": -4.8, "upper_mark_eV": -2.3}}, "shares_within_0.3_eV_of_the_valence_band_top_percent": {"Br 4p": 52, "Sn 5s": 34, "Sn 5p": 11, "the rest": 2}, "shares_within_0.3_eV_of_the_conduction_band_bottom_percent": {"Sn 5p": 83, "Br 4p": 4, "the rest": 12}, "shares_of_the_highest_filled_state_percent": {"Br 4p": 56, "Sn 5s": 36, "Sn 5p": 7, "the rest": 1}, "shares_of_the_lowest_empty_state_percent": {"Sn 5p": 85, "Br 4p": 2, "the rest": 12}}, "ground_state": {"method": "r²SCAN+rVV10", "program": "our DFT code", "energy_above_hull_meV_per_atom": 49, "magnetic_order": "none"}, "notes_on_the_results": {"notes": ["Part of Sn 5p lies far down, among the s bands, which pull its lower mark down to −15.5 eV, and can pull its centre too, which comes out at −5.50 eV, so neither is given as a value.", "The highest energy at which Rb 4p holds most of the states is −11.59 eV, and the next band begins 3.05 eV above that.", "The remaining notes are on the crystal's structure and ground state.", "The crystal's relaxation moved far from the starting structure."]}, "run_times": {"this_property": ["Our DFT code, r²SCAN+rVV10 single point with density of states (12 atoms, 5×5×5 k-mesh, 10×10×10 k-mesh for the density of states): 1.7 min on 16 vCPUs (Intel Xeon)."]}}